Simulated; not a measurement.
{"formula": "Cs6Au2IBr3", "space_group": "C2/m", "property": "relaxed structure and formation energy", "method": {"name": "r²SCAN+rVV10", "program": "our DFT code"}, "notes": ["A learned potential took the relaxation's first steps, and DFT finished it. No distortion of lower symmetry was looked for, except any that an order of spins or orbitals brings, so the crystal may be unstable against one.", "The values with spin–orbit coupling rest on a further run, with no atom moved. All the others leave it out. In our tests on six compounds, our DFT code and VASP differed by 0.01 eV per atom on average in the coupling's effect on the formation energy.", "The hull is built from a list of measured and predicted phases of these elements, in the same method. Most of those were relaxed by a learned potential and then loosely by DFT, which in a few left the potential's cell as it was.", "In our tests the cohesive energies of 22 transition metals missed by 0.4 eV per atom on average, and a compound carries its elements' errors in proportion.", "A label such as Cs1 counts that element's sites, in the structure's order.", "The formation energy is relative to bcc Cs, fcc Au, solid I₂ and solid Br₂.", "Our list of phases has no other structure of this formula, so none was compared.", "In our tests on compounds of Rh, Ir, Pd, Pt or Au with oxygen or a halogen, the gap in r²SCAN+rVV10 was typically 30 to 50% narrower than HSE06's, which may itself be too wide."], "values": {"formation_energy_eV_per_atom": -1.367, "energy_above_hull_meV_per_atom": 70, "cohesive_energy_eV_per_atom": 2.88, "band_gap_eV": 3.44, "gap_is_direct": false, "least_direct_gap_eV": 3.5, "density_g_per_cm3": 4.47, "volume_Å3_per_atom": 48.26, "magnetic_order": "none", "formation_energy_with_spin_orbit_eV_per_atom": -1.342, "band_gap_with_spin_orbit_eV": 3.4, "least_direct_gap_with_spin_orbit_eV": 3.45, "dimensions_of_bonding": 3, "is_polar": false, "nearest_neighbours_Å": {"Cs–Br": 3.55, "Cs–Au": 3.6, "Cs–I": 3.74}, "neighbours": {"Cs1": "3 Au (1 at 3.60 and 2 at 3.63 Å) and 3 Br (1 at 3.63 and 2 at 3.64 Å)", "Cs2": "3 Br (1 at 3.58 and 2 at 3.66 Å), 2 Au at 3.65 Å and 1 I at 3.75 Å [CsBr₃I, with angles of 87, 89, 92 and 180°]", "Cs3": "3 Br (2 at 3.55 and 1 at 3.63 Å), 1 Au at 3.63 Å and 2 I at 3.74 Å", "Au": "6 Cs (1 at 3.60, 3 at 3.63 and 2 at 3.65 Å) [octahedron]", "I": "6 Cs (4 at 3.74 and 2 at 3.75 Å) [ICs₆ octahedron, angles 87 to 93°]", "Br1": "6 Cs (4 at 3.55 and 2 at 3.63 Å) [BrCs₆ octahedron]", "Br2": "6 Cs at 3.58 to 3.66 Å [BrCs₆ octahedron, angles 88 to 94°]"}, "lowest_mixture_of_other_formulas": [{"formula": "CsBr", "space_group": "Pm-3m", "share_of_atoms": 0.5, "formation_energy_eV_per_atom": -2.06, "structure_is_from": "the Materials Project"}, {"formula": "CsAu", "space_group": "Cmcm", "share_of_atoms": 0.333, "formation_energy_eV_per_atom": -0.321, "structure_is_from": "Alexandria"}, {"formula": "CsI", "space_group": "Pm-3m", "share_of_atoms": 0.167, "formation_energy_eV_per_atom": -1.802, "structure_is_from": "the Materials Project"}], "energy_above_that_mixture_meV_per_atom": 70}, "structure": {"cell": {"a": 22.467, "b": 5.14, "c": 10.324, "beta": 103.72}, "sites": [["Cs", "4i", 0.1665, 0, 0.5839], ["Cs", "4i", 0.172, 0, 0.0874], ["Cs", "4i", 0.4979, 0, 0.7359], ["Au", "4i", 0.3316, 0, 0.6638], ["I", "2a", 0, 0, 0], ["Br", "2c", 0, 0, 0.5], ["Br", "4i", 0.336, 0, 0.1679]], "relaxed_in": "r²SCAN+rVV10", "before_relaxation": {"source": "a calculated one from the Alexandria database", "space_group": "C2/m", "cell": {"a": 23.086, "b": 5.275, "c": 10.611, "beta": 103.54}, "sites": [["Cs", "4i", 0.1662, 0, 0.5852], ["Cs", "4i", 0.171, 0, 0.084], ["Cs", "4i", 0.4999, 0, 0.7385], ["Au", "4i", 0.3321, 0, 0.6646], ["I", "2a", 0, 0, 0], ["Br", "2c", 0, 0, 0.5], ["Br", "4i", 0.3344, 0, 0.1678]]}}, "notes_on_the_results": {"notes": ["The CsAu in the mixture lies 4 meV per atom below a measured form, which is in space group Pm-3m (COD 1517937).", "No moments survive from a start with parallel spins.", "The band gap is indirect, from a point near k = (0, 0.46, 0.5) to the zone-boundary point k = (1, 0, −0.5). The least direct gap lies at the zone-boundary point k = (1, 0, −0.5). Here k is in the reciprocal axes of the conventional cell."], "on_the_method": {"known_error": "On compounds with a large volume per atom in our tests, it missed measured formation enthalpies by 0.06 eV per atom and volumes by 1.7% on average. Its competing phases and elements may have used any of our builds. Put on one zero, their energies agreed within 0.13 meV per atom in nine of ten, but about one magnetic run in fifty ended in another state."}}, "run_times": {"relaxation_and_ground_state": ["The learned potential PET-MAD, first guess at the structure, which DFT may not use (12 atoms): 7 s on 4 vCPUs (AMD EPYC).", "Our DFT code, r²SCAN+rVV10 single point (12 atoms, 25 k-points, spin-polarised): 9 s on 16 vCPUs (Intel Xeon).", "Our DFT code, r²SCAN+rVV10 single point (12 atoms, 15 k-points): 14 s on 4 vCPUs (Intel Xeon).", "Our DFT code, r²SCAN+rVV10 relaxation, 2 runs (12 atoms): 7 s (25 k-points, 6 steps) and 17 s (80 k-points, 2 steps) on 16 vCPUs.", "Our DFT code, r²SCAN+rVV10 single point with band energies, 3 runs (12 atoms, 25 k-points): from 4 s (bands at 15 k-points) to 15 s (bands at 50 k-points) on 16 vCPUs, summing to 33 s.", "Our DFT code, r²SCAN+rVV10+SOC single point with band energies (12 atoms, 15 k-points, bands at 11 k-points): 20 s on 16 vCPUs (Intel Xeon).", "Together these used 24 vCPU-minutes."]}}